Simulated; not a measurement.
{"defect": "a vacancy of Ga", "place": "6.2 Å into the GaAs from interface 2, the lower cation-terminated (001) face of GaAs under HfO₂", "stack": "HfO₂ on Ga-terminated GaAs(001)", "series": ["the Ga vacancy in a stack of HfO₂ on Ga-terminated GaAs(001), by its depth at interface 2, the lower cation-terminated (001) face of GaAs under HfO₂"], "model": "The clean cell has 215 atoms and is 11.3 × 11.3 Å in the plane. It repeats 15 Å of GaAs and 13 Å of amorphous HfO₂, with no vacuum. The cell is a periodic stack of 15 Å of GaAs(001), at its own r²SCAN lattice in the plane, and 13 Å of amorphous HfO₂, of about 9.5 g/cm³. The channel's two faces have 30 Ga–O and 2 Ga–H bonds. The film has just enough oxygen to close every shell. The learned potentials NEP89 and PET-MAD melted the film and cooled it over about 160 ps, with restraints that kept the faces' chosen bonds, the layers and a small dipole, and kept it from crystallising. It was chosen from several such quenches for a clean gap and a weak field in the channel, in r²SCAN. r²SCAN made and undid 12 defects in it, to let it settle, and relaxed its atoms and its period. A real interface has many local structures, and this is only one model.", "method": "Plane-wave PAW DFT in our DFT code, with waves that fade out about a cutoff of 510 eV and end at 561, the one k-point (¼, ¼, ¼) and 0.01 eV of Gaussian smearing. The meta-GGA r²SCAN and the screened hybrid HSE06 each relaxed all the atoms, at a fixed lattice. The learned potential PET-MAD, which knows no charge, relaxed 70 starts near this site and proposed 32 forms. Rough neutral single points, and then the relaxed states' orbitals, suggested which charges could be stable with the Fermi level between about -0.2 and 1.5 eV on HSE06's scale below. No charge past ±4 was tried, nor past ±2 in a cell that differs from the clean one only by an O atom or an added H. r²SCAN relaxed the likeliest forms, and some that were built by rule, with the charge +4, +3, +2, +1, 0, −1, −2, −3 or −4. In each charge that it held, it also relaxed any new form among the lowest two that another learned potential found from those forms and 32 or more distortions. That search had two rounds, whose starts and forms are counted together, repeats included. The second had more and other distortions, and handed up to twice as many forms to r²SCAN. HSE06 relaxed the lowest of them and further starts, with the charge +1, 0, −1, −2 or −3. Each charge's lowest state was then solved again, in every functional, with a free spin and a search for lower electronic states. A charge counts only if it stays at the defect. Its periodic images are removed by this study's own solution of Komsa and Pasquarello's model, with a Gaussian charge and a fitted dipole between layers of calculated permittivity, lined up at the far atoms. As a check, HSE06 relaxed each state again in a cell of twice the area, without that search. A layer's band edges are calculated apart, in the same functional on a k-mesh, and lined up by the potential at its inner atoms. They are the bulk material's, and lack a thin layer's confinement, though a monolayer's are those of the lone sheet. A crystal's have r²SCAN's shift from spin–orbit coupling, which nothing else has, and a glass's lie in the tails of its bands. No energy has vibrations or temperature.", "known_errors": "Against 10 measured levels of dangling bonds at Si and SiC under SiO₂, HSE06 was 0.58 eV off on average (28% of the gap). That failed our check, as it did no better between like cases than predicting no change. On Si its +1/0 levels were on average 0.31 eV too low (28%), and its 0/−1 levels 0.13 eV too high (12%). On SiC those of a C adatom over a second-layer C, which may not be the measured centre, were 2.01 eV too high (62%). Against 46 measured levels of main-group defects in bulk crystals, placed in the middle of such stacks' channels, HSE06 gave a value for 43, and was 0.13 eV off on average (7% of the gap). That missed our marks, but beat predicting no change between like cases. Against 24 measured levels of transition metals placed likewise, HSE06 was 0.18 eV off on average (13% of the gap). That passed our check. Against 9 measured levels in insulators, which are less surely assigned, HSE06 gave a value for 7, and was 0.54 eV off on average (8% of the insulator's calculated gap), mostly too low. That missed our marks, but beat predicting no change between like cases. Against 36 measured valence offsets at insulators, HSE06 was 0.73 eV off on average (36% of their size), mostly too low. That missed our marks, but beat predicting no change between like cases. HSE06's isotropic hyperfine couplings were a median of 22% from 9 measured ones. That missed our marks, but beat predicting no change between like cases. This stack's HSE06 barrier for holes from GaAs into amorphous HfO₂, as a mean over its interfaces, is 0.19 eV (8%) under the median of 3 laboratories' measurements, which span 0.8 eV. This stack's HSE06 barrier for electrons from the valence edge of GaAs into amorphous HfO₂, as a mean over its interfaces, is 0.06 eV (2%) over one laboratory's measurement. A 4×4 k-mesh moved r²SCAN's formation energies of seven defects by up to 0.03 eV (about 1%) in a stack on Si that is 12 Å wide, and a Si vacancy's by 0.18 eV (about 5%) in one of 11 Å. The search for forms had one round unless the method says two, and it can miss a lower one, above all in a glass. After one round, a harder search put some charge over 0.1 eV lower in r²SCAN in 18 of 70 random defects, by 0.55 eV on average (19% of those formation energies) and up to 1.3. After two, a third round did so in 8 of 50 others, by 0.47 eV on average (23% of those formation energies) and up to 1.0. A state with fewer than two unpaired electrons had our DFT code's light search for lower electronic states, and its standard one lowered none of 180 such states. In 139 defects, VASP's r²SCAN levels on the same structures differed by 0.02 eV on average (0.8% of the first layer's HSE06 gap).", "notes": ["In HSE06's charge +1 and 0 a neighbouring As has moved into the vacant site and left its own, which makes another defect. So a level between such a charge and another joins two different defects.", "A cell of twice the area moves HSE06's energy of charge +1 by +0.17 eV, so the values aren't converged to better than that.", "HSE06's charge −1 has opposed spins, and is a broken-symmetry state."], "conventions": "Edges, levels and orbitals count from each functional's own valence edge of GaAs, where that layer comes nearest to the defect. A formation energy has the Fermi level there, and exchanges atoms with α-Ga. A solid element has its r²SCAN structure, a dense k-mesh, and no spin unless it's Cr, Mn, Fe, Co or Ni. A hybrid's energy for a metal is a doubtful zero, as the program often warned there of an unstable state, and its search lowered Co and Ni by 0.1 to 0.3 eV an atom. Atoms keep their numbers in the clean stack. The near atoms' places count from the defect's centre, with z across the layers. Each is at its periodic image nearest that, so a bond may cross the cell's edge. An IAO charge is an atom's charge in our DFT code's intrinsic atomic orbitals. A distortion includes any shift of whole layers against each other, which so small a cell can exaggerate.", "the_site_in_the_clean_stack_in_HSE06": {"atoms": [{"atom": "Ga38", "bonds_angstrom": ["As 2.446", "As 2.453", "As 2.455", "As 2.455"], "bond_angles_degrees": [107.6, 107.9, 109.3, 109.4, 110.7, 111.9], "iao_charge": 0.08}], "distances_between_its_neighbours_angstrom": [3.95, 3.96, 4.01, 4.01, 4.04, 4.06]}, "band_edges_eV": {"HSE06": {"GaAs": {"valence": 0.0, "conduction": 1.25}, "amorphous HfO₂": {"valence": -2.23, "conduction": 3.33}}, "HISS": {"GaAs": {"valence": 0.0, "conduction": 1.62}, "amorphous HfO₂": {"valence": -2.61, "conduction": 3.75}}, "TASK": {"GaAs": {"valence": 0.0, "conduction": 1.56}, "amorphous HfO₂": {"valence": -1.82, "conduction": 3.5}}, "r²SCAN": {"GaAs": {"valence": 0.0, "conduction": 0.85}, "amorphous HfO₂": {"valence": -1.68, "conduction": 2.77}}, "G₀W₀ from HSE06, in the bulk crystal, on HSE06's scale, with no like correction to the defect's levels": {"known_error": "G₀W₀'s edges aren't shown to be better than the hybrids'. It has no vertex terms or vibrations, its gap of Si is 1.41 eV, or 26% over the 1.12 measured at room temperature, and a start from r²SCAN made seven crystals' gaps 6 to 15% narrower.", "GaAs": {"valence": -0.58, "conduction": 0.91}}}, "lowest held charges as the Fermi level rises through the gap of GaAs": {"HSE06": ["+1", "−2", "−3"], "TASK": ["+1", "−1", "−2", "−3"], "r²SCAN": ["+1", "−1", "−2", "−3"]}, "charge_transition_levels": [{"charges": "+1/0", "eV": {"HSE06": 0.9, "HISS": 1.15, "TASK": 0.83, "r²SCAN": 0.63}, "against GaAs": {"in the gap": ["HSE06", "HISS", "TASK", "r²SCAN"]}, "in_HSE06": {"both_charges_can_be_the_lowest": false, "mass_weighted_distortion_angstrom_root_u": 31.9, "note": "The two charges differ in their bonds, so the distortion and any relaxation energy include that rebonding, which may have a barrier.", "from the edges of GaAs, eV": {"over_valence": 0.9, "under_conduction": 0.35}, "from the edges of amorphous HfO₂, eV": {"over_valence": 3.13, "under_conduction": 2.43}, "at the fixed atoms of charge 0": {"vertical_level_eV": 0.48, "relaxation_energy_eV": 0.42}, "eV in a cell of twice the area": 0.84}}, {"charges": "+1/−1", "eV": {"HSE06": 0.52, "HISS": 0.64, "TASK": 0.27, "r²SCAN": 0.18}, "against GaAs": {"in the gap": ["HSE06", "HISS", "TASK", "r²SCAN"]}}, {"charges": "+1/−2", "eV": {"HSE06": 0.47, "HISS": 0.63, "TASK": 0.3, "r²SCAN": 0.18}, "against GaAs": {"in the gap": ["HSE06", "HISS", "TASK", "r²SCAN"]}, "in_HSE06": {"both_charges_can_be_the_lowest": true, "mass_weighted_distortion_angstrom_root_u": 20.5, "note": "The two charges differ in their bonds, so the distortion and any relaxation energy include that rebonding, which may have a barrier.", "from the edges of GaAs, eV": {"over_valence": 0.47, "under_conduction": 0.78}, "from the edges of amorphous HfO₂, eV": {"over_valence": 2.7, "under_conduction": 2.85}, "eV in a cell of twice the area": 0.44}}, {"charges": "0/−1", "eV": {"HSE06": 0.14, "HISS": 0.13, "TASK": -0.29, "r²SCAN": -0.28}, "against GaAs": {"in the gap": ["HSE06", "HISS"], "under the valence edge": ["TASK", "r²SCAN"]}, "in_HSE06": {"both_charges_can_be_the_lowest": false, "mass_weighted_distortion_angstrom_root_u": 19.4, "note": "The two charges differ in their bonds, so the distortion and any relaxation energy include that rebonding, which may have a barrier.", "from the edges of GaAs, eV": {"over_valence": 0.14, "under_conduction": 1.1}, "from the edges of amorphous HfO₂, eV": {"over_valence": 2.37, "under_conduction": 3.18}, "at the fixed atoms of charge 0": {"vertical_level_eV": 1.27, "relaxation_energy_eV": 1.12}, "eV in a cell of twice the area": 0.14}}, {"charges": "−1/−2", "eV": {"HSE06": 0.38, "HISS": 0.6, "TASK": 0.34, "r²SCAN": 0.2}, "against GaAs": {"in the gap": ["HSE06", "HISS", "TASK", "r²SCAN"]}, "in_HSE06": {"both_charges_can_be_the_lowest": false, "from the edges of GaAs, eV": {"over_valence": 0.38, "under_conduction": 0.87}, "from the edges of amorphous HfO₂, eV": {"over_valence": 2.6, "under_conduction": 2.95}, "at the fixed atoms of charge −1": {"vertical_level_eV": 0.61, "relaxation_energy_eV": 0.23}, "at the fixed atoms of charge −2": {"vertical_level_eV": 0.19, "relaxation_energy_eV": 0.18}, "eV in a cell of twice the area": 0.35}}, {"charges": "−2/−3", "eV": {"HSE06": 0.82, "HISS": 1.05, "TASK": 0.8, "r²SCAN": 0.65}, "against GaAs": {"in the gap": ["HSE06", "HISS", "TASK", "r²SCAN"]}, "in_HSE06": {"both_charges_can_be_the_lowest": true, "from the edges of GaAs, eV": {"over_valence": 0.82, "under_conduction": 0.43}, "from the edges of amorphous HfO₂, eV": {"over_valence": 3.05, "under_conduction": 2.5}, "at the fixed atoms of charge −2": {"vertical_level_eV": 1.1, "relaxation_energy_eV": 0.28}, "at the fixed atoms of charge −3": {"vertical_level_eV": 0.61, "relaxation_energy_eV": 0.21}, "eV in a cell of twice the area": 0.63}}], "U = E(q+1) + E(q−1) − 2E(q), in eV, by q": {"0": {"HSE06": -0.76, "HISS": -1.02, "TASK": -1.12, "r²SCAN": -0.91}, "−1": {"HSE06": 0.23, "HISS": 0.47, "TASK": 0.63, "r²SCAN": 0.47}, "−2": {"HSE06": 0.45, "HISS": 0.45, "TASK": 0.46, "r²SCAN": 0.45}}, "charge_states": [{"charge": "+1", "formation_energy_eV": {"HSE06": 3.19, "HISS": 3.61, "r²SCAN": 3.44}, "in_HSE06": {"net_spin_moment_mu_B": 0, "atoms": [{"atom": "As29", "bonds_angstrom": {"Ga22": 2.449, "As47": 2.475, "Ga37": 2.497, "Ga21": 2.528}, "bond_angles_degrees": [107.2, 107.7, 107.9, 110.3, 110.9, 112.8], "iao_charge": 0.0, "iao_charge_in_the_clean_stack": -0.08}, {"atom": "As47", "bonds_angstrom": {"As46": 2.471, "As29": 2.475, "As32": 2.477}, "bond_angles_degrees": [102.6, 105.0, 105.1], "iao_charge": 0.12, "iao_charge_in_the_clean_stack": -0.08}, {"atom": "As32", "bonds_angstrom": {"Ga24": 2.469, "As47": 2.477, "Ga17": 2.506, "Ga35": 2.508}, "bond_angles_degrees": [104.0, 105.0, 107.6, 108.7, 112.3, 118.5], "iao_charge": 0.0, "iao_charge_in_the_clean_stack": -0.08}, {"atom": "As46", "bonds_angstrom": {"Ga33": 2.456, "As47": 2.471, "Ga49": 2.484, "Ga54": 2.494}, "bond_angles_degrees": [103.8, 107.0, 107.1, 112.0, 112.2, 114.2], "iao_charge": 0.0, "iao_charge_in_the_clean_stack": -0.08}, {"atom": "Ga39", "bonds_angstrom": {"As44": 2.502, "As31": 2.505, "As28": 2.618, "Ga56": 2.808}, "bond_angles_degrees": [93.5, 98.1, 101.4, 102.4, 106.2, 150.2], "iao_charge": 0.0, "iao_charge_in_the_clean_stack": 0.08}, {"atom": "Ga53", "bonds_angstrom": {"As60": 2.39, "As42": 2.396, "As61": 2.397}, "bond_angles_degrees": [116.3, 116.6, 118.6], "iao_charge": 0.21, "iao_charge_in_the_clean_stack": 0.08}, {"atom": "Ga56", "bonds_angstrom": {"As63": 2.49, "As48": 2.509, "As64": 2.588, "Ga39": 2.808}, "bond_angles_degrees": [94.4, 95.8, 102.0, 104.0, 105.5, 149.7], "iao_charge": 0.0, "iao_charge_in_the_clean_stack": 0.07}], "distances_across_the_defect_angstrom": {"As47–As46": 2.47, "As29–As47": 2.47, "As47–As32": 2.48, "As29–As32": 3.86, "As29–As46": 3.92, "As32–As46": 3.93}, "new_bonds_angstrom": {"As29–As47": 2.47, "As32–As47": 2.48, "Ga39–Ga56": 2.81, "As46–As47": 2.47}, "broken_bonds_angstrom": {"Ga39–As47": 3.66, "As47–Ga53": 4.29, "As47–Ga56": 3.6}, "largest_move_of_a_host_atom_angstrom": {"within 5 Å": 2.31, "beyond": 0.22}, "localised_orbitals": [{"eV": 1.47, "spin": "both", "filling": 0.0, "share_on_the_near_atoms": 0.49, "largest_shares": {"Ga56": 0.1, "Ga39": 0.08, "As47": 0.08, "Ga53": 0.07}}, {"eV": 1.67, "spin": "both", "filling": 0.0, "share_on_the_near_atoms": 0.52, "largest_shares": {"Ga53": 0.14, "As47": 0.1, "As29": 0.07, "As60": 0.03}}], "included_correction_for_periodic_images_eV": 0.06, "near_atoms_angstrom": {"As47": [-0.03, -0.1, 0.1], "As29": [-1.33, 1.36, -1.42], "As46": [1.44, 1.43, 1.36], "As32": [1.48, -1.3, -1.46], "Ga56": [-0.5, -2.8, 2.43], "Ga39": [-2.47, -2.8, 0.43], "Ga24": [-0.01, -2.71, -2.83], "Ga22": [0.09, 2.82, -2.77], "Ga49": [2.72, -0.07, 2.87], "Ga37": [-2.77, 2.82, 0.0], "Ga35": [2.81, -2.82, 0.03], "Ga54": [-0.03, 2.83, 2.8], "Ga21": [-2.75, -0.13, -2.89], "Ga33": [2.91, 2.81, -0.05], "Ga17": [2.94, 0.05, -2.98], "Ga53": [-3.12, 0.2, 3.05], "As64": [1.07, -1.5, 4.02], "As28": [-4.01, -1.5, -1.24], "As31": [-1.4, -4.17, -1.38], "As48": [1.31, -4.2, 1.38], "As30": [1.45, 4.23, -1.35], "As42": [-4.28, 1.41, 1.33], "As61": [-1.43, 1.4, 4.26], "As63": [-1.47, -4.22, 4.24], "As44": [-4.22, -4.26, 1.46], "As60": [-4.31, -1.47, 4.28]}}, "change of HSE06's formation energy in a cell of twice the area, eV": 0.17, "higher_forms_without_the_electronic_search": {"HSE06": [{"eV_higher": 0.08, "net_spin_moment_mu_B": 0, "new_bonds_angstrom": {"As29–As47": 2.48, "As32–As47": 2.47, "Ga39–Ga53": 2.86, "As46–As47": 2.47}, "broken_bonds_angstrom": {"Ga39–As47": 3.64, "As47–Ga53": 3.68, "As47–Ga56": 4.17}}], "r²SCAN": [{"eV_higher": 0.03, "net_spin_moment_mu_B": 0, "new_bonds_angstrom": {"As29–As46": 2.47, "As32–As46": 2.5, "Ga33–Ga49": 2.84, "As46–As47": 2.48, "Hf189–O204": 2.48}, "broken_bonds_angstrom": {"Ga33–As46": 3.6, "As46–Ga49": 3.68, "As46–Ga54": 4.24}}, {"eV_higher": 0.08, "net_spin_moment_mu_B": 0, "new_bonds_angstrom": {"As29–As47": 2.49, "As32–As47": 2.48, "As46–As47": 2.48, "Hf189–O204": 2.53}, "broken_bonds_angstrom": {"Ga39–As47": 3.64, "As47–Ga53": 3.68, "As47–Ga56": 4.17}}, {"eV_higher": 0.32, "net_spin_moment_mu_B": 0, "new_bonds_angstrom": {"Ga22–Ga37": 2.73, "As29–As32": 2.48, "As29–As46": 2.49, "As29–As47": 2.48}, "broken_bonds_angstrom": {"Ga21–As29": 4.44, "Ga22–As29": 3.6, "As29–Ga37": 3.67}}, {"eV_higher": 0.85, "net_spin_moment_mu_B": 0, "new_bonds_angstrom": {"Hf189–O204": 2.54}}]}}, {"charge": "0", "formation_energy_eV": {"HSE06": 4.09, "HISS": 4.76, "r²SCAN": 4.07}, "in_HSE06": {"net_spin_moment_mu_B": 1, "atoms": [{"atom": "As29", "bonds_angstrom": {"Ga22": 2.458, "As46": 2.465, "Ga21": 2.509, "Ga37": 2.511}, "bond_angles_degrees": [102.3, 104.6, 105.7, 111.3, 114.3, 117.4], "iao_charge": -0.01, "iao_charge_in_the_clean_stack": -0.08}, {"atom": "As47", "bonds_angstrom": {"Ga39": 2.459, "Ga56": 2.472, "As46": 2.477, "Ga53": 2.5}, "bond_angles_degrees": [104.7, 105.6, 107.4, 110.5, 111.3, 116.7], "iao_charge": -0.01, "iao_charge_in_the_clean_stack": -0.08}, {"atom": "As32", "bonds_angstrom": {"Ga24": 2.452, "As46": 2.505, "Ga35": 2.51, "Ga17": 2.518}, "bond_angles_degrees": [105.3, 108.1, 108.6, 109.2, 110.9, 114.5], "iao_charge": -0.01, "iao_charge_in_the_clean_stack": -0.08}, {"atom": "As46", "bonds_angstrom": {"As29": 2.465, "As47": 2.477, "As32": 2.505}, "bond_angles_degrees": [101.5, 102.3, 104.1], "iao_charge": 0.14, "iao_charge_in_the_clean_stack": -0.08}, {"atom": "Ga54", "bonds_angstrom": {"As61": 2.473, "As62": 2.492, "As45": 2.531}, "bond_angles_degrees": [102.7, 104.4, 109.7], "iao_charge": -0.01, "iao_charge_in_the_clean_stack": 0.09}, {"atom": "Ga33", "bonds_angstrom": {"As41": 2.498, "As25": 2.542, "As30": 2.6, "Ga49": 2.794}, "bond_angles_degrees": [95.3, 96.9, 102.4, 105.4, 105.5, 146.5], "iao_charge": -0.01, "iao_charge_in_the_clean_stack": 0.08}, {"atom": "Ga49", "bonds_angstrom": {"As57": 2.503, "As43": 2.559, "As64": 2.654, "Ga33": 2.794}, "bond_angles_degrees": [94.3, 99.5, 100.2, 102.1, 102.8, 150.4], "iao_charge": 0.03, "iao_charge_in_the_clean_stack": 0.09}], "distances_across_the_defect_angstrom": {"As29–As46": 2.47, "As47–As46": 2.48, "As32–As46": 2.5, "As29–As47": 3.83, "As29–As32": 3.87, "As47–As32": 3.93}, "new_bonds_angstrom": {"As29–As46": 2.47, "As32–As46": 2.5, "Ga33–Ga49": 2.79, "As46–As47": 2.48}, "broken_bonds_angstrom": {"Ga33–As46": 3.57, "As46–Ga49": 3.59, "As46–Ga54": 3.77}, "largest_move_of_a_host_atom_angstrom": {"within 5 Å": 2.29, "beyond": 0.22}, "hirshfeld_spins": {"Ga54": 0.32, "Ga33": 0.1, "As61": 0.07, "As62": 0.05}, "hyperfine_couplings_MHz": [{"atom": "Ga54", "isotope": "Ga-69", "isotropic": 1741.0, "principal_values": [1675.0, 1677.2, 1870.8]}, {"atom": "Ga33", "isotope": "Ga-69", "isotropic": 958.5, "principal_values": [941.5, 950.9, 983.0]}, {"atom": "As61", "isotope": "As-75", "isotropic": 135.0, "principal_values": [113.1, 117.2, 174.7]}, {"atom": "As25", "isotope": "As-75", "isotropic": 140.9, "principal_values": [125.6, 127.9, 169.3]}], "localised_orbitals": [{"eV": 0.53, "spin": "up", "filling": 1.0, "share_on_the_near_atoms": 0.45, "largest_shares": {"Ga54": 0.25, "Ga33": 0.09, "As61": 0.06, "As25": 0.05}}, {"eV": 1.24, "spin": "down", "filling": 0.0, "share_on_the_near_atoms": 0.46, "largest_shares": {"Ga54": 0.15, "Ga33": 0.11, "Ga49": 0.06, "As25": 0.04}}, {"eV": 1.47, "spin": "up", "filling": 0.0, "share_on_the_near_atoms": 0.46, "largest_shares": {"Ga49": 0.16, "Ga33": 0.1, "As30": 0.05, "As43": 0.04}}, {"eV": 1.74, "spin": "up", "filling": 0.0, "share_on_the_near_atoms": 0.55, "largest_shares": {"As46": 0.15, "As32": 0.09, "As29": 0.06, "Ga35": 0.05}}], "included_correction_for_periodic_images_eV": 0.0, "near_atoms_angstrom": {"As46": [0.08, 0.1, 0.11], "As29": [-1.47, 1.25, -1.42], "As32": [1.34, -1.41, -1.44], "As47": [-1.45, -1.43, 1.32], "Ga33": [2.8, 2.39, 0.45], "Ga49": [2.74, 0.49, 2.5], "Ga22": [0.03, 2.75, -2.66], "Ga54": [0.13, 2.7, 2.84], "Ga56": [0.02, -2.76, 2.79], "Ga37": [-2.84, 2.78, 0.02], "Ga35": [2.8, -2.82, 0.05], "Ga53": [-2.84, 0.04, 2.79], "Ga24": [-0.07, -2.81, -2.87], "Ga17": [2.84, -0.02, -2.91], "Ga39": [-2.86, -2.9, -0.06], "Ga21": [-2.82, -0.18, -2.98], "As30": [1.43, 3.98, -1.08], "As64": [1.38, -1.19, 4.04], "As43": [4.17, -1.34, 1.43], "As25": [4.2, 1.33, -1.4], "As45": [-1.42, 4.18, 1.48], "As61": [-1.45, 1.42, 4.25], "As41": [4.24, 4.19, 1.42], "As57": [4.29, 1.5, 4.19], "As62": [1.42, 4.3, 4.25]}}, "change of HSE06's formation energy in a cell of twice the area, eV": 0.11, "higher_forms_without_the_electronic_search": {"HSE06": [{"eV_higher": 0.16, "net_spin_moment_mu_B": 1}], "r²SCAN": [{"eV_higher": 0.03, "net_spin_moment_mu_B": 1, "new_bonds_angstrom": {"As16–As32": 2.63}}, {"eV_higher": 0.23, "net_spin_moment_mu_B": 1, "new_bonds_angstrom": {"Ga17–Ga24": 2.79, "As29–As32": 2.5, "As32–As46": 2.57, "As32–As47": 2.49, "Hf189–O204": 2.52}, "broken_bonds_angstrom": {"Ga17–As32": 3.68, "Ga24–As32": 3.3, "As32–Ga35": 4.16}}]}}, {"charge": "−1", "formation_energy_eV": {"HSE06": 4.23, "HISS": 4.89, "r²SCAN": 3.79}, "in_HSE06": {"net_spin_moment_mu_B": 0, "atoms": [{"atom": "As29", "bonds_angstrom": {"Ga22": 2.442, "Ga21": 2.479, "Ga37": 2.482}, "bond_angles_degrees": [105.0, 109.3, 111.7], "iao_charge": -0.01, "iao_charge_in_the_clean_stack": -0.08}, {"atom": "As47", "bonds_angstrom": {"Ga39": 2.425, "Ga53": 2.445, "Ga56": 2.455}, "bond_angles_degrees": [100.1, 100.5, 101.1], "iao_charge": -0.17, "iao_charge_in_the_clean_stack": -0.08}, {"atom": "As32", "bonds_angstrom": {"Ga24": 2.445, "Ga17": 2.463, "Ga35": 2.492}, "bond_angles_degrees": [108.7, 110.1, 111.2], "iao_charge": 0.0, "iao_charge_in_the_clean_stack": -0.08}, {"atom": "As46", "bonds_angstrom": {"Ga33": 2.426, "Ga49": 2.443, "Ga54": 2.458}, "bond_angles_degrees": [100.2, 101.3, 101.4], "iao_charge": -0.18, "iao_charge_in_the_clean_stack": -0.08}], "distances_across_the_defect_angstrom": {"As47–As46": 3.48, "As29–As47": 3.55, "As32–As46": 3.69, "As29–As46": 3.74, "As47–As32": 3.77, "As29–As32": 3.87}, "largest_move_of_a_host_atom_angstrom": {"within 5 Å": 0.35, "beyond": 0.06}, "hirshfeld_spins": {"As32": -0.47, "As29": 0.44}, "localised_orbitals": [{"eV": -0.3, "spin": "up", "filling": 1.0, "share_on_the_near_atoms": 0.39, "largest_shares": {"As46": 0.12, "As47": 0.05, "As29": 0.04, "As57": 0.03}}, {"eV": -0.3, "spin": "down", "filling": 1.0, "share_on_the_near_atoms": 0.36, "largest_shares": {"As47": 0.08, "As32": 0.06, "As29": 0.04, "As46": 0.03}}, {"eV": -0.22, "spin": "down", "filling": 1.0, "share_on_the_near_atoms": 0.53, "largest_shares": {"As46": 0.22, "As47": 0.1, "Ga39": 0.04, "As41": 0.04}}, {"eV": -0.21, "spin": "up", "filling": 1.0, "share_on_the_near_atoms": 0.5, "largest_shares": {"As47": 0.2, "As46": 0.08, "As29": 0.04, "As60": 0.04}}, {"eV": 0.66, "spin": "up", "filling": 0.0, "share_on_the_near_atoms": 0.67, "largest_shares": {"As32": 0.42}}, {"eV": 0.67, "spin": "down", "filling": 0.0, "share_on_the_near_atoms": 0.67, "largest_shares": {"As29": 0.4}}], "included_correction_for_periodic_images_eV": 0.07, "near_atoms_angstrom": {"As47": [-1.27, -1.21, 1.17], "As46": [1.24, 1.2, 1.24], "As29": [-1.43, 1.26, -1.38], "As32": [1.43, -1.33, -1.45], "Ga22": [0.01, 2.75, -2.67], "Ga56": [-0.11, -2.73, 2.71], "Ga33": [2.77, 2.72, 0.12], "Ga54": [0.08, 2.73, 2.77], "Ga53": [-2.78, -0.07, 2.73], "Ga24": [-0.06, -2.7, -2.82], "Ga49": [2.74, 0.07, 2.81], "Ga39": [-2.8, -2.76, 0.09], "Ga35": [2.79, -2.79, 0.06], "Ga37": [-2.82, 2.77, 0.02], "Ga21": [-2.82, -0.09, -2.93], "Ga17": [2.87, 0.0, -2.93], "As30": [1.39, 4.2, -1.28]}}, "change of HSE06's formation energy in a cell of twice the area, eV": 0.1, "higher_forms_without_the_electronic_search": {"r²SCAN": [{"eV_higher": 0.02, "net_spin_moment_mu_B": 2, "new_bonds_angstrom": {"Hf189–O204": 2.6}}, {"eV_higher": 0.39, "net_spin_moment_mu_B": 0, "new_bonds_angstrom": {"As16–As32": 2.64}}, {"eV_higher": 0.78, "net_spin_moment_mu_B": 0, "new_bonds_angstrom": {"As29–As46": 2.48, "As32–As46": 2.51, "Ga33–Ga49": 2.63, "As46–As47": 2.5, "Ga49–Ga54": 2.59, "Hf189–O204": 2.51}, "broken_bonds_angstrom": {"Ga33–As46": 3.6, "As43–Ga49": 3.12, "As46–Ga49": 3.28, "As46–Ga54": 3.81, "Ga49–As64": 2.87}}]}}, {"charge": "−2", "formation_energy_eV": {"HSE06": 4.61, "HISS": 5.49, "r²SCAN": 3.99}, "in_HSE06": {"net_spin_moment_mu_B": 1, "atoms": [{"atom": "As29", "bonds_angstrom": {"Ga22": 2.434, "Ga21": 2.475, "Ga37": 2.481}, "bond_angles_degrees": [105.2, 108.7, 111.5], "iao_charge": -0.02, "iao_charge_in_the_clean_stack": -0.08}, {"atom": "As47", "bonds_angstrom": {"Ga39": 2.429, "Ga53": 2.429, "Ga56": 2.438}, "bond_angles_degrees": [100.1, 101.2, 101.5], "iao_charge": -0.17, "iao_charge_in_the_clean_stack": -0.08}, {"atom": "As32", "bonds_angstrom": {"Ga24": 2.42, "Ga17": 2.432, "Ga35": 2.481}, "bond_angles_degrees": [102.6, 102.8, 104.1], "iao_charge": -0.15, "iao_charge_in_the_clean_stack": -0.08}, {"atom": "As46", "bonds_angstrom": {"Ga33": 2.431, "Ga54": 2.431, "Ga49": 2.434}, "bond_angles_degrees": [100.8, 101.6, 102.0], "iao_charge": -0.17, "iao_charge_in_the_clean_stack": -0.08}], "distances_across_the_defect_angstrom": {"As47–As46": 3.47, "As32–As46": 3.56, "As29–As47": 3.57, "As47–As32": 3.61, "As29–As32": 3.64, "As29–As46": 3.74}, "largest_move_of_a_host_atom_angstrom": {"within 5 Å": 0.33, "beyond": 0.06}, "hirshfeld_spins": {"As29": 0.45, "As32": 0.1}, "hyperfine_couplings_MHz": [{"atom": "As29", "isotope": "As-75", "isotropic": 415.2, "principal_values": [252.2, 254.9, 738.6]}, {"atom": "As32", "isotope": "As-75", "isotropic": 180.3, "principal_values": [146.5, 148.7, 245.7]}, {"atom": "As47", "isotope": "As-75", "isotropic": 90.6, "principal_values": [80.6, 82.4, 108.8]}, {"atom": "As26", "isotope": "As-75", "isotropic": 17.8, "principal_values": [-7.3, -6.6, 67.1]}], "localised_orbitals": [{"eV": 0.05, "spin": "down", "filling": 1.0, "share_on_the_near_atoms": 0.53, "largest_shares": {"As46": 0.18, "As47": 0.14, "Ga39": 0.04, "Ga33": 0.04}}, {"eV": 0.08, "spin": "up", "filling": 1.0, "share_on_the_near_atoms": 0.47, "largest_shares": {"As47": 0.1, "As46": 0.08, "As29": 0.06, "As32": 0.06}}, {"eV": 0.23, "spin": "down", "filling": 1.0, "share_on_the_near_atoms": 0.56, "largest_shares": {"As32": 0.17, "As46": 0.09, "As47": 0.08, "As29": 0.04}}, {"eV": 0.26, "spin": "up", "filling": 1.0, "share_on_the_near_atoms": 0.45, "largest_shares": {"As32": 0.15, "As29": 0.08, "As46": 0.05, "As27": 0.04}}, {"eV": 1.01, "spin": "down", "filling": 0.0, "share_on_the_near_atoms": 0.68, "largest_shares": {"As29": 0.38, "As32": 0.08}}], "included_correction_for_periodic_images_eV": 0.27, "near_atoms_angstrom": {"As47": [-1.27, -1.2, 1.2], "As46": [1.21, 1.23, 1.28], "As32": [1.29, -1.17, -1.35], "As29": [-1.41, 1.27, -1.38], "Ga22": [0.0, 2.75, -2.69], "Ga35": [2.72, -2.72, -0.05], "Ga56": [-0.12, -2.73, 2.71], "Ga33": [2.75, 2.7, 0.12], "Ga24": [0.05, -2.66, -2.79], "Ga53": [-2.79, -0.08, 2.73], "Ga39": [-2.78, -2.75, 0.08], "Ga49": [2.73, 0.08, 2.8], "Ga54": [0.08, 2.76, 2.79], "Ga37": [-2.82, 2.77, 0.01], "Ga21": [-2.79, -0.09, -2.92], "Ga17": [2.83, -0.09, -2.89], "As30": [1.38, 4.2, -1.29]}}, "change of HSE06's formation energy in a cell of twice the area, eV": 0.07}, {"charge": "−3", "formation_energy_eV": {"HSE06": 5.43, "HISS": 6.54, "r²SCAN": 4.64}, "in_HSE06": {"net_spin_moment_mu_B": 0, "atoms": [{"atom": "As29", "bonds_angstrom": {"Ga22": 2.41, "Ga37": 2.431, "Ga21": 2.446}, "bond_angles_degrees": [99.7, 102.5, 104.8], "iao_charge": -0.17, "iao_charge_in_the_clean_stack": -0.08}, {"atom": "As47", "bonds_angstrom": {"Ga56": 2.417, "Ga53": 2.426, "Ga39": 2.431}, "bond_angles_degrees": [100.7, 100.9, 102.6], "iao_charge": -0.16, "iao_charge_in_the_clean_stack": -0.08}, {"atom": "As32", "bonds_angstrom": {"Ga24": 2.421, "Ga17": 2.428, "Ga35": 2.445}, "bond_angles_degrees": [101.0, 102.9, 104.5], "iao_charge": -0.16, "iao_charge_in_the_clean_stack": -0.08}, {"atom": "As46", "bonds_angstrom": {"Ga49": 2.425, "Ga54": 2.429, "Ga33": 2.436}, "bond_angles_degrees": [101.5, 101.6, 102.8], "iao_charge": -0.16, "iao_charge_in_the_clean_stack": -0.08}], "distances_across_the_defect_angstrom": {"As29–As47": 3.47, "As47–As46": 3.47, "As32–As46": 3.52, "As29–As32": 3.55, "As47–As32": 3.59, "As29–As46": 3.6}, "largest_move_of_a_host_atom_angstrom": {"within 5 Å": 0.32, "beyond": 0.08}, "localised_orbitals": [{"eV": 0.28, "spin": "both", "filling": 1.0, "share_on_the_near_atoms": 0.59, "largest_shares": {"As46": 0.2, "As47": 0.17, "Ga39": 0.04, "Ga33": 0.04}}, {"eV": 0.42, "spin": "both", "filling": 1.0, "share_on_the_near_atoms": 0.58, "largest_shares": {"As47": 0.12, "As32": 0.11, "As46": 0.09, "As29": 0.08}}, {"eV": 0.68, "spin": "both", "filling": 1.0, "share_on_the_near_atoms": 0.59, "largest_shares": {"As29": 0.2, "As32": 0.15, "As26": 0.05, "As27": 0.05}}], "included_correction_for_periodic_images_eV": 0.6, "near_atoms_angstrom": {"As47": [-1.24, -1.23, 1.22], "As46": [1.22, 1.21, 1.29], "As29": [-1.32, 1.19, -1.26], "As32": [1.31, -1.18, -1.29], "Ga22": [-0.11, 2.73, -2.66], "Ga24": [0.06, -2.64, -2.77], "Ga33": [2.74, 2.7, 0.1], "Ga53": [-2.78, -0.08, 2.7], "Ga56": [-0.12, -2.77, 2.72], "Ga35": [2.74, -2.75, -0.07], "Ga39": [-2.77, -2.74, 0.08], "Ga54": [0.07, 2.76, 2.77], "Ga49": [2.74, 0.07, 2.79], "Ga37": [-2.8, 2.74, -0.11], "Ga21": [-2.76, 0.04, -2.87], "Ga17": [2.81, -0.1, -2.87], "As30": [1.35, 4.19, -1.31]}}, "change of HSE06's formation energy in a cell of twice the area, eV": -0.13}], "to_add_to_HSE06's_formation_energies_eV": {"with Ga from GaAs that is in equilibrium with the element As": -0.93}, "charges_tried_and_not_held": {"r²SCAN": {"+4": "a hole lay in the stack's own filled states, wholly or in part", "−4": "an electron lay in the stack's own empty states, wholly or in part"}}, "agreement_of_the_functionals": {"formation_energies_of_one_sign": "5 of 5"}, "run_times": ["r²SCAN relaxation in our DFT code (215 atoms): 188 s on 16 vCPUs (AMD EPYC).", "search of the defect's forms with the learned potential PET-MAD, 2 runs (214 atoms): 202 to 229 s each on 16 vCPUs (AMD EPYC, Intel Xeon).", "r²SCAN single point with a search for lower states in our DFT code (215 atoms): 187 s on 32 vCPUs (AMD EPYC).", "r²SCAN rough single points on the proposed forms in our DFT code, 8 runs (214 atoms): 231 to 358 s each on 16 vCPUs (AMD EPYC 9755, Intel Xeon 6975P-C).", "r²SCAN relaxation in our DFT code, 75 runs (214 to 215 atoms): 13 to 70 s each on one H100.", "relaxations with a learned potential, and not DFT, 10 runs (214 atoms): 5 to 13 s each on one shared H100.", "r²SCAN single point with a search for lower states in our DFT code, 5 runs (214 atoms): 18 to 48 s each on one H100.", "HSE06 relaxation in our DFT code (215 atoms): 30 s on one H200.", "HSE06 single point with a search for lower states in our DFT code (215 atoms): 75 s on one H200.", "HSE06 relaxation in our DFT code, 15 runs (214 to 430 atoms): 20 to 370 s each on one H100.", "HSE06 single point with a search for lower states in our DFT code, 12 runs (214 atoms): 58 to 135 s each on one H100.", "HISS single point with a search for lower states in our DFT code, 5 runs (214 atoms): 77 to 104 s each on one H100.", "HISS single point with a search for lower states in our DFT code (215 atoms): 84 s on one H200.", "TASK single point with a search for lower states in our DFT code, 5 runs (214 atoms): 19 to 30 s each on one H100.", "TASK single point with a search for lower states in our DFT code (215 atoms): 180 s on 32 vCPUs (AMD EPYC)."]}